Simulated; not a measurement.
{"film": "Rh", "face": "Rh(100)", "precursor": "Rh(acac)(cod)", "co_reactants": ["O2"], "abbreviations": {"Hacac": "acetylacetone (enol), C5H8O2", "acac": "acetylacetonate, C5H7O2", "cod": "1,5-cyclooctadiene, C8H12"}, "about": "A calculated cycle of thermal atomic layer deposition (ALD), in growth on one face of the film itself, so it says nothing of nucleation on another material. Its values are calculated, and use a measurement only where they say so. The precursor and the process may never have been tried, and volatility wasn't calculated. * marks an adsorbed species, (g) a gas and (s) a solid. Formulas show which atoms are joined, and no multiple bonds.", "caveat": "In rev-vdW-DF2's tests of this slab with Cl, CO and an adatom, a finer k-mesh than the energies' moved an energy of adsorption by up to 0.01 eV (0.6%), a wider cell (where the site was the same) by 0.007 eV (0.4%), and more held layers by 0.02 eV (1.1%), where the percentages are of those energies' mean size.", "series": ["Thermal ALD on Rh(100) with O2, in which the metal's precursor changes", "Thermal ALD on Rh(100) from Rh(acac)(cod), in which the co-reactant changes", "Thermal ALD from Rh(acac)(cod) and O2, in which the film or its face changes"], "conditions": "Rh(acac)(cod) at 10 Pa for 2 s, then O2 at 100 Pa for 10 s, each followed by 5 s in vacuum.", "method": {"slab": "The slab was cut from the crystal at rev-vdW-DF2's lattice (a = 3.811 Å), and is 7.6 Å thick, with its lowest 60% of atoms held. In rev-vdW-DF2 its surface energy is 14% above that of the lowest face that was tried, (111).", "dft": "Plane-wave PAW DFT in our DFT code. Each adsorbed fragment and each step was calculated alone on a slab about 11 to 14 Å wide. Learned potentials proposed poses and paths, and rev-vdW-DF2 gave the structures and the adsorbates' harmonic vibrations. r²SCAN+rVV10, optB88-vdW and RPBE are single points on those. optB88-vdW is close kin to rev-vdW-DF2, so their agreement shows little. RPBE has no dispersion, and can leave a molecule unbound on those structures, which acts as a false barrier to its landing, so its kinetics means little for bulky precursors.", "network": "The steps were listed by rule: the loss of each ligand, the scissions of small fragments, chosen transfers of H and of ligands, and the ways to volatile products. A step outside that list may be faster. A metal complex or silane that any of our cycles doses is taken only in the pose in which it lands, even where a step makes it on the face. Some have a form that is lower by 0.2 to about 2 eV, so such a step can be far too slow. A larger ligand breaks down only by the one or two routes that a rough search with the learned potential PET-MAD found easiest, and takes H in one order. That choice matters: for one Ru precursor, adding other cycles' carbon fragments cut the growth 7 to 600 times, and the precursor's own deposition thousands of times.", "rates": "Harmonic transition-state theory, on the adsorbates' own modes less a saddle's lowest, with those under 50 cm⁻¹ raised to that, and ideal gases with their full entropy. There's no tunnelling, and equivalent paths count once. Diffusion and a molecule's landing in its adsorbed state are assumed to have no barrier. An atom joins or leaves a solid, with no barrier, as a bare adatom. On a flat face a lone one usually lies well above the solid, so the last ligand may leave more easily at a real step or island. A metal atom can also do so with one of the face's O, as at a kink, and in a further run with one halogen. Either can give etching, which may or may not be real. Where DFT's layers of a compound film's own elements, or of Al or Zn, gather into islands, atoms also pass straight between those and the solids, which can speed etching as well as growth, though a step's values are a lone adatom's. Other atoms first have to leave theirs.", "simulation": "Our own mean-field rate equations, with 15 sites a nm² and nothing fitted to measurements, ran from the clean face for up to 100 cycles. Residues can go on building up for thousands, so even a growth that isn't marked as still changing may later fall, or stop. By-products never return, one with a metal, Si or B but no C or H leaves no faster than its vapour pressure in that functional allows (where it isn't also a reactant, and the calculated solids and 100 Pa of O2 can make it up; RPBE's is often many powers of ten above the others', and can give false etching), and the face keeps its structure. In a cycle, residues stay on top and block the face, and a solid that their chemical potentials favour is only noted. The precursor was also run by itself, on the steps that all its cycles on this face share, and once more with its metal's carbides, nitrides, oxides and phosphides free to grow and one atomic layer of the film within reach. Any carbon of its own can also become graphite, with no barrier, in a third such run, and in no other. In those three its own O, and its N except on a nitride, are crowded as its other fragments are. No other solid has a surface of its own, so the model can miss the growth of an oxide that ends a real window. The cycles ended sooner only where they repeated exactly, or were very slow to integrate. Any others are marked as still changing if their deposit varied by over 5% plus 0.005 atoms a nm² in the last 30, unless they swing. A swing's mean can depend on the time steps. Bare foreign adatoms that are under 1e-20 a site name no solid, unless the face also holds islands of them, or bare carbon chains.", "crowding": "A fragment's binding weakens as in DFT's layers of it, or of one with the same two or more atoms other than H, and steeply beyond the densest, which a small cell can make too sharp for a large ligand. Any other, and NH3, is raised by the layer's spreading pressure times its van der Waals footprint, and if it's volatile by at most its binding. Any attraction in DFT's layers is left out, unless single atoms gather into islands. A gas with a calculated vapour pressure counts as volatile above 1e-4 Pa, a sharp switch that can itself start or stop the growth. Only this cycle's own layers lend their curves, so another cycle on this face may crowd the same fragment differently. A molecule that may lie on top of the layer takes almost no room, so one that evaporates slowly can pile up past a layer. A metal complex's saddle is raised as its reactants are, and any other by the mean of its two sides. There are no hydrogen bonds between unlike species, so NH3 and H2O are hindered too much. In 5678 of our rev-vdW-DF2 calculations of a fragment or a saddle in a layer of another, made after this rule was chosen, the mean rise was 0.52 eV, and 0.80 eV by this rule, whose mean error was 0.50 eV (77% of the rises' mean size). 40% of those layers were of O, CO, Cl or F, and 75% on pure metals. A full layer can jam, since a step's products need their whole size in it, which can give a false lack of growth. Growth can be very sensitive to those sizes: making one residue 7% smaller cut one cycle's a hundredfold, and giving fragments that differ only in H their own sizes, in place of one, moved some onsets by over 200 K, in several functionals alike. The model also assumes that H crowds only H, that bare metal atoms crowd only each other, that a co-reactant's own O, N, halogen, Si, B, Al or Zn species crowd only each other (but for O beside a halide or oxide precursor), and that all the rest crowd each other. In DFT's layers those groups do crowd each other. The assumption stands in for a real layer's defects and for reactions on top of it, so the groups' amounts can add up to more than a real face holds. One further run has a single group. Where a layer was calculated in two cells, and its lone fragment binds more strongly in the wider one than in the narrower, that gain is left out, as is any smaller repulsion."}, "checks_against_measurements": ["This model missed our pass mark against published processes (70% of each outcome right, and temperatures within 50 K, better than guessing their median and 75% in order). So did an earlier version, whose cases guided its changes. It ran at its own doses, on flat faces, and is fitted to no case, but wasn't built blind to any. Growth counted, self-limited or not, at any temperature that the paper tried, unless one foreign solid stayed favoured. The figures are rev-vdW-DF2's. Its new cases are too few for a pass. Of 6 processes that grew the metal, it grew it in 3, but all of those are just old cases with one more dose. In 6 that grew an oxide or a nitride, it grew no metal, but nothing else either. For 7 precursors, its temperatures of decomposition were a mean 219 K from the published ones (42% of the absolute temperature; +162 K with its sign), or 120 K (23%; +40 K) if their carbon can become graphite, against 85 K for guessing their median. Many of the published ones are only upper bounds, and one is disputed. On the old cases, which are no test of the changes, it grew the metal in 19 of the 24 that did (RPBE in 4, and rev-vdW-DF2 in 2 if every adsorbate crowds every other), and wrongly in 3 of the 11 that didn't. It was off by 78 K (16%; +58 K) in 18 lowest reported temperatures of growth, against 47 K for guessing, and by 267 K (50%; +255 K) in 8 of decomposition, or 126 K (24%; +37 K) with graphite, against 86 K. Temperatures outside 50 to 650 °C count as those ends, and without graphite 9 of the 15 precursors didn't decompose below 650 °C. Most of the processes that grew the metal burn the ligands of Ru, Rh or Ir, and none confirms the model's growth from a chloride, or of a silicide or an aluminide.", "The model also missed our pass mark on published processes for Co, Cu, Ni, Pt, W and four nitrides, with no silicide or aluminide among them. They were listed beforehand, but the model was then changed after runs on closely related cycles, and a few weren't calculated. In rev-vdW-DF2 it grew the metal in 13 of 15 that did (7 if every adsorbate crowds every other, and 4 in RPBE), though two of those were only a Cu precursor's own decomposition. The count stayed at 13 until more of nitrogen's steps were added, which made it 14, but that came after these results had been seen, so the gain is no test. It grew the metal in just 2 of 12 more that had been set aside as poorer tests. It grew a conducting nitride in 2 of 10 that did, and only from 450 °C. Of 28 that gave an oxide, another nitride or nothing, it wrongly grew the conductor in 11 (4 with that crowding), and nothing in 14. With O₂ or O₃ as the only co-reactant, all 12 processes of Co, Cu, Ni and W really gave oxides, but it gave the metal in 7. It was off by a mean 122 K (23% of the absolute temperature; +89 K with its sign) in 11 lowest reported temperatures of growth, most of all on the nitrides, against 79 K for guessing their median. In 11 temperatures of decomposition, many only bounds and none on Cu or Ni, it was off by 264 K (51%; +264 K), or 135 K (26%; +84 K) with graphite, against 66 K. Those figures count as 650 °C the 2 that didn't grow below that, and the 7 that didn't decompose (1 with graphite).", "Against the tabulated enthalpies of 26 whole reactions of 12 precursors (halides, carbonyls and RuO₄), for each molecule of precursor, the mean absolute error was 1.57 eV (47% of the mean size) in rev-vdW-DF2, 1.59 (47%) in r²SCAN+rVV10, 1.94 (57%) in optB88-vdW and 1.76 (52%) in RPBE. Every one was too far uphill in every method, so the methods' spread doesn't show this error. VASP repeated three of them in all but RPBE, and was a further 0.05 to 0.36 eV uphill (2% to 13% of the error). In rev-vdW-DF2, 93 differences between them of over 0.3 eV (5.1 on average) were 15% off, and 95% had the right sign. So rev-vdW-DF2 missed our pass mark (0.5 eV and 15%). For 3 that burn two precursors' ligands, the mean absolute error was 5.53 eV (8.9% of the mean size) in rev-vdW-DF2, 4.46 (7.1%) in r²SCAN+rVV10, 5.67 (9.1%) in optB88-vdW and 4.88 (7.8%) in RPBE. So rev-vdW-DF2 missed our pass mark (the same).", "Against 15 barriers of small molecules on Ru, Rh, Ir and NiAl, derived from measurements (three are those of functionals that match molecular beams, one of them RPBE), the mean absolute error was 0.41 eV (46% of the mean size) in rev-vdW-DF2, 0.50 (55%) in r²SCAN+rVV10, 0.35 (39%) in optB88-vdW and 0.16 (18%) in RPBE. On average rev-vdW-DF2 put the 7 from the gas 0.56 eV (77%) too low, the 5 splittings on the surface 0.29 eV (31%) too low and the 3 recombinations 0.28 eV (22%) too high. In rev-vdW-DF2, 29 differences between them of over 0.2 eV (0.87 on average) were 58% off, and 86% had the right sign. So rev-vdW-DF2 missed our pass mark (0.2 eV and 25%, with differences under 50% off and 85% right in sign). RPBE met it. Trends between faces are barely tested. No measured case had a halogen, a precursor or a large ligand, or was on Mo or a silicide.", "Against 9 binding energies of H, O and small molecules on Ru, Rh and Ir, derived from measurements, the mean absolute error was 0.33 eV (29% of the mean size) in rev-vdW-DF2, 0.49 (43%) in r²SCAN+rVV10, 0.33 (29%) in optB88-vdW and 0.29 (25%) in RPBE. In rev-vdW-DF2, all of them were too strong. RPBE's error is mostly that of NH₃ and two alkanes, which it binds too weakly or not at all. In rev-vdW-DF2, 7 differences between them of over 0.2 eV (0.61 on average) were 25% off, and 100% had the right sign. So rev-vdW-DF2 missed our pass mark (0.2 eV and 25%, with differences under 50% off and 85% right in sign). Trends between faces are barely tested. No measured case had a halogen, a precursor or a large ligand, or was on Mo or a compound."], "this_network": {"fragments": 163, "steps": {"with a saddle": 276, "with no saddle on their lowest proposed path": 1, "with an estimated top": 6, "left out for want of a value": 1}, "layers": 12, "left_out": ["RhO(cod)* → RhO* + cod*"]}, "how_steps_are_given": "Each functional's list is the reaction energy and the barrier (electronic, in eV), and log10 of the rate constant per second at 200, 300 and 400 °C. All are for the bare face, and count from reactants that lie apart, so crowding changes them. A rate is the constant times each reactant's coverage, and a landing's is for one site at its dose's pressure. The bonds and the prefactor are rev-vdW-DF2's, and the prefactor goes with the electronic barrier at 300 °C. The lists of fastest steps rank only scissions, chosen transfers and desorption, and not additions or most other reverse steps, which may be faster.", "cycle": {"simulation": "rev-vdW-DF2's at 275 °C", "outcome": "self-limited growth", "its last cycle's balance for each Rh atom, to two figures, without traces but with side reactions, which an endless supply of gas can make huge": "Rh(acac)(cod)(g) + 16 O2(g) → Rh(s) + 13 CO2(g) + 0.22 CO(g) + 1.6 H2(g) + 7.9 H2O(g)", "route": "One closed route along that cycle's net flows, for one unit of Rh. Others run beside it, so its net reaction needn't be the balance.", "net": {"reaction": "Rh(acac)(cod)(g) + 67/4 O2(g) → Rh(s) + 13 CO2(g) + 19/2 H2O(g)", "electronic energy, and free energy at 200, 300 and 400 °C with each gas at 1 bar, in eV": {"rev-vdW-DF2": [-69.01, -71.84, -72.49, -73.14], "r²SCAN+rVV10": [-68.15, -70.98, -71.63, -72.29], "optB88-vdW": [-68.89, -71.72, -72.37, -73.03], "RPBE": [-68.51, -71.33, -71.98, -72.64]}, "agreement": "The functionals agree on the sign at 300 °C, where they differ by up to 0.86 eV, or 1% of its mean size.", "by_other_methods": {"about": "Enthalpy at 298 K, partly from measurement. The gases and the solid's free atoms are in each method, in Gaussians, with rev-vdW-DF2's vibrations. The atoms condense by their elements' measured enthalpies of sublimation (CRC Handbook, 2000), and a compound forms from its elements in rev-vdW-DF2. It has no spin–orbit coupling, whose lowering of a heavy atom would put deposition further downhill. No rate or simulation uses it. Against the tabulated enthalpies of 12 reductions of gaseous halides and oxides by H₂, the mean absolute error was 0.46 eV (20% of the mean size) in ωB97M-V, 0.55 (23%) in ωB97M(2) and 0.35 (15%) in CCSD(T). So ωB97M-V missed our pass mark (0.5 eV and 15%). On the 26 reactions by which the slabs' methods were checked, the mean absolute error was 0.72 eV (21% of the mean size) in ωB97M-V, 0.85 (25%) in ωB97M(2) and 0.32 (9.4%) in CCSD(T). On the 3 that burn ligands, the mean absolute error was 1.68 eV (2.7% of the mean size) in ωB97M-V, 1.68 (2.7%) in ωB97M(2) and 0.32 (2.1%) in CCSD(T) (on the 1 that gave a value). No scored case had Rh or Ir.", "enthalpy_at_25_°C_eV": {"CCSD(T)": -73.64, "ωB97M-V": -72.55, "ωB97M(2)": -72.42}}}, "doses": [{"dose": "Rh(acac)(cod)", "sum": "Rh(acac)(cod)(g) + 10 O* → Rh(s) + CCHCCCHCHCC* + 2 CO2(g) + 8 H2O(g) + 3 C*", "steps": [{"step": "Rh(acac)(cod)(g) → Rh(acac)(cod)*", "rev-vdW-DF2": [-3.26, 0.0, 3.7, 3.6, 3.6], "r²SCAN+rVV10": [-4.0, 0.0, 3.7, 3.6, 3.6], "optB88-vdW": [-3.23, 0.0, 3.7, 3.6, 3.6], "RPBE": [0.02, 0.02, -2.8, -2.8, -2.7]}, {"step": "Rh(acac)(cod)* → Rh(CH3C(O)CHC(CH2)O)(cod)* + H*", "rev-vdW-DF2": [-0.3, 0.57, 8.0, 8.7, 9.3], "r²SCAN+rVV10": [-0.35, 0.49, 8.8, 9.4, 9.9], "optB88-vdW": [-0.28, 0.64, 7.2, 8.1, 8.7], "RPBE": [-0.33, 0.88, 4.7, 6.0, 7.0], "bonds_at_the_saddle": "C–H 1.48 Å", "log10_prefactor": 13.7}, {"step": "Rh(CH3C(O)CHC(CH2)O)(cod)* → Rh(cod)* + CH3C(O)CHC(CH2)O*", "rev-vdW-DF2": [-0.42, 0.41, 8.1, 8.9, 9.4], "r²SCAN+rVV10": [-0.43, 0.39, 8.3, 9.0, 9.6], "optB88-vdW": [-0.4, 0.42, 7.9, 8.7, 9.3], "RPBE": [-0.56, 0.48, 7.3, 8.2, 8.9], "bonds_at_the_saddle": "Rh–O 2.60 Å", "log10_prefactor": 12.4}, {"step": "Rh(cod)* → Rh(cyclo[CCH2CH2CHCHCH2CH2CH])* + H*", "rev-vdW-DF2": [-0.18, 0.39, 10.0, 10.3, 10.5], "r²SCAN+rVV10": [-0.38, 0.24, 11.6, 11.6, 11.7], "optB88-vdW": [0.01, 0.59, 7.9, 8.6, 9.1], "RPBE": [0.41, 0.97, 3.8, 5.2, 6.2], "bonds_at_the_saddle": "C–H 1.44 Å", "log10_prefactor": 13.7}, {"step": "Rh(cyclo[CCH2CH2CHCHCH2CH2CH])* → Rh* + cyclo[CCH2CH2CHCHCH2CH2CH]*", "rev-vdW-DF2": [0.19, 1.6, 3.7, 5.1], "r²SCAN+rVV10": [0.12, 1.14, 1.8, 3.9, 5.3], "optB88-vdW": [0.19, 1.1, 2.3, 4.3, 5.6], "RPBE": [0.47, 1.44, -1.3, 1.3, 3.1], "bonds_at_the_saddle": "Rh–C 2.63 Å", "log10_prefactor": 13.9}, {"step": "cyclo[CCH2CH2CHCHCH2CH2CH]* → cyclo[CCH2CH2CHCHCH2CHCH]* + H*", "rev-vdW-DF2": [-0.59, 0.08, 12.9, 12.9, 12.9], "r²SCAN+rVV10": [-0.67, 0.03, 13.0, 13.1, 13.1], "optB88-vdW": [-0.52, 0.16, 12.0, 12.2, 12.3], "RPBE": [-0.45, 0.19, 11.7, 11.9, 12.0], "bonds_at_the_saddle": "C–H 1.37 Å", "log10_prefactor": 13.6}, {"step": "cyclo[CCH2CH2CHCHCH2CHCH]* → cyclo[CCH2CH2CHCCH2CHCH]* + H*", "rev-vdW-DF2": [-0.23, 0.29, 11.1, 11.5, 11.7], "r²SCAN+rVV10": [-0.29, 0.28, 11.2, 11.5, 11.8], "optB88-vdW": [-0.19, 0.34, 10.6, 11.0, 11.4], "RPBE": [-0.14, 0.37, 10.3, 10.8, 11.2], "bonds_at_the_saddle": "C–H 1.59 Å", "log10_prefactor": 14.0}, {"step": "cyclo[CCH2CH2CHCCH2CHCH]* → cyclo[CCH2CHCHCCH2CHCH]* + H*", "rev-vdW-DF2": [-0.2, 0.37, 10.1, 10.6, 10.9], "r²SCAN+rVV10": [-0.26, 0.35, 10.3, 10.7, 11.0], "optB88-vdW": [-0.15, 0.45, 9.3, 9.9, 10.3], "RPBE": [0.0, 0.55, 8.2, 9.0, 9.5], "bonds_at_the_saddle": "C–H 1.39 Å", "log10_prefactor": 13.8}, {"step": "cyclo[CCH2CHCHCCH2CHCH]* → cyclo[CCH2CHCHCCHCHCH]* + H*", "rev-vdW-DF2": [-0.11, 0.54, 8.7, 9.5, 10.0], "r²SCAN+rVV10": [-0.18, 0.53, 8.9, 9.6, 10.1], "optB88-vdW": [-0.05, 0.62, 7.8, 8.7, 9.4], "RPBE": [-0.03, 0.63, 7.8, 8.7, 9.4], "bonds_at_the_saddle": "C–H 1.57 Å", "log10_prefactor": 14.2}, {"step": "cyclo[CCH2CHCHCCHCHCH]* → cyclo[CCHCHCHCCHCHCH]* + H*", "rev-vdW-DF2": [-0.14, 0.51, 9.0, 9.7, 10.2], "r²SCAN+rVV10": [-0.2, 0.5, 9.1, 9.8, 10.3], "optB88-vdW": [-0.08, 0.59, 8.1, 9.0, 9.6], "RPBE": [-0.05, 0.6, 8.0, 8.9, 9.5], "bonds_at_the_saddle": "C–H 1.55 Å", "log10_prefactor": 14.2}, {"step": "cyclo[CCHCHCHCCHCHCH]* → CHCHCCHCHCHCCH*", "rev-vdW-DF2": [-1.27, 0.71, 6.2, 7.5, 8.4], "r²SCAN+rVV10": [-1.43, 0.74, 5.9, 7.2, 8.1], "optB88-vdW": [-1.28, 0.74, 5.9, 7.2, 8.2], "RPBE": [-1.23, 0.77, 5.6, 7.0, 7.9], "bonds_at_the_saddle": "C–C 1.92 Å", "log10_prefactor": 13.8}, {"step": "CH3C(O)CHC(CH2)O* → CH2C(O)CHC(CH2)O* + H*", "rev-vdW-DF2": [-0.44, 0.26, 11.3, 11.6, 11.8], "r²SCAN+rVV10": [-0.57, 0.2, 12.0, 12.2, 12.3], "optB88-vdW": [-0.39, 0.34, 10.5, 10.9, 11.2], "RPBE": [-0.29, 0.38, 10.1, 10.6, 10.9], "bonds_at_the_saddle": "C–H 1.41 Å", "log10_prefactor": 13.9}, {"step": "CH2C(O)CHC(CH2)O* → CH2C(O)CHC(CH)O* + H*", "rev-vdW-DF2": [0.24, 0.77, 6.3, 7.6, 8.4], "r²SCAN+rVV10": [0.24, 0.81, 6.0, 7.2, 8.1], "optB88-vdW": [0.32, 0.86, 5.4, 6.8, 7.8], "RPBE": [0.25, 0.78, 6.3, 7.5, 8.4], "bonds_at_the_saddle": "C–H 1.61 Å", "log10_prefactor": 14.3}, {"step": "CHCHCCHCHCHCCH* → CHCHCCHCHCHCC* + H*", "rev-vdW-DF2": [0.21, 0.85, 5.4, 6.8, 7.8], "r²SCAN+rVV10": [0.11, 0.8, 5.8, 7.1, 8.1], "optB88-vdW": [0.27, 0.91, 4.7, 6.2, 7.3], "RPBE": [0.27, 0.9, 4.8, 6.3, 7.4], "bonds_at_the_saddle": "C–H 1.58 Å", "log10_prefactor": 14.2}, {"step": "CH2C(O)CHC(CH)O* → CH2C(O)CHC(C)O* + H*", "rev-vdW-DF2": [-0.04, 0.64, 8.2, 9.2, 9.9], "r²SCAN+rVV10": [-0.04, 0.69, 7.6, 8.7, 9.5], "optB88-vdW": [0.03, 0.71, 7.4, 8.6, 9.4], "RPBE": [-0.2, 0.48, 9.8, 10.6, 11.1], "bonds_at_the_saddle": "C–H 1.42 Å", "log10_prefactor": 14.8}, {"step": "CHCHCCHCHCHCC* → CHCHCCCHCHCC* + H*", "rev-vdW-DF2": [0.24, 1.15, 3.4, 5.3, 6.6], "r²SCAN+rVV10": [0.26, 1.25, 2.4, 4.4, 5.9], "optB88-vdW": [0.28, 1.19, 2.9, 4.9, 6.3], "RPBE": [0.16, 1.03, 4.7, 6.3, 7.5], "bonds_at_the_saddle": "C–H 1.49 Å", "log10_prefactor": 15.4}, {"step": "CH2C(O)CHC(C)O* → CH2C(O)CHCO* + C*", "rev-vdW-DF2": [-1.03, 0.89, 4.2, 5.8, 6.9], "r²SCAN+rVV10": [-1.3, 0.89, 4.2, 5.8, 6.9], "optB88-vdW": [-0.93, 0.95, 3.6, 5.3, 6.5], "RPBE": [-0.67, 1.0, 3.0, 4.8, 6.1], "bonds_at_the_saddle": "C–C 1.82 Å", "log10_prefactor": 13.6}, {"step": "CHCHCCCHCHCC* → CCHCCCHCHCC* + H*", "rev-vdW-DF2": [0.1, 0.7, 6.9, 8.1, 8.9], "r²SCAN+rVV10": [0.02, 0.66, 7.3, 8.4, 9.1], "optB88-vdW": [0.21, 0.78, 6.1, 7.3, 8.2], "RPBE": [0.15, 0.74, 6.5, 7.7, 8.5], "bonds_at_the_saddle": "C–H 1.59 Å", "log10_prefactor": 14.2}, {"step": "CH2C(O)CHCO* → CHC(O)CHCO* + H*", "rev-vdW-DF2": [0.38, 0.96, 4.5, 6.1, 7.2], "r²SCAN+rVV10": [0.39, 1.02, 3.9, 5.6, 6.7], "optB88-vdW": [0.45, 1.05, 3.6, 5.3, 6.5], "RPBE": [0.35, 0.94, 4.8, 6.3, 7.3], "bonds_at_the_saddle": "C–H 1.59 Å", "log10_prefactor": 14.5}, {"step": "CHC(O)CHCO* → CC(O)CHCO* + H*", "rev-vdW-DF2": [0.04, 0.68, 7.7, 8.8, 9.6], "r²SCAN+rVV10": [0.02, 0.72, 7.3, 8.5, 9.3], "optB88-vdW": [0.1, 0.74, 7.0, 8.3, 9.1], "RPBE": [-0.12, 0.53, 9.3, 10.1, 10.7], "bonds_at_the_saddle": "C–H 1.46 Å", "log10_prefactor": 14.8}, {"step": "CC(O)CHCO* → OCCHCO* + C*", "rev-vdW-DF2": [-0.56, 0.8, 5.5, 7.0, 8.0], "r²SCAN+rVV10": [-0.67, 0.82, 5.3, 6.8, 7.9], "optB88-vdW": [-0.52, 0.84, 5.2, 6.7, 7.8], "RPBE": [-0.46, 0.9, 4.5, 6.1, 7.3], "bonds_at_the_saddle": "C–C 2.14 Å", "log10_prefactor": 14.0}, {"step": "OCCHCO* → CHCO* + CO*", "rev-vdW-DF2": [-0.97, 0.23, 11.4, 11.8, 12.1], "r²SCAN+rVV10": [-0.96, 0.31, 10.6, 11.2, 11.5], "optB88-vdW": [-0.96, 0.26, 11.1, 11.6, 11.9], "RPBE": [-1.18, 0.07, 13.0, 13.1, 13.1], "bonds_at_the_saddle": "C–C 1.78 Å", "log10_prefactor": 13.9}, {"step": "CHCO* → CO* + CH*", "rev-vdW-DF2": [-1.21, 0.3, 10.0, 10.5, 10.9], "r²SCAN+rVV10": [-1.34, 0.27, 10.3, 10.7, 11.1], "optB88-vdW": [-1.17, 0.36, 9.4, 10.0, 10.4], "RPBE": [-1.23, 0.3, 10.0, 10.5, 10.8], "bonds_at_the_saddle": "C–C 1.59 Å", "log10_prefactor": 13.1}, {"step": "CH* → C* + H*", "rev-vdW-DF2": [-0.2, 0.64, 7.6, 8.6, 9.3], "r²SCAN+rVV10": [-0.31, 0.61, 8.0, 9.0, 9.6], "optB88-vdW": [-0.14, 0.74, 6.7, 7.8, 8.7], "RPBE": [-0.11, 0.73, 6.7, 7.9, 8.7], "bonds_at_the_saddle": "C–H 1.39 Å", "log10_prefactor": 14.3}, {"step": "Rh* → Rh(s)", "reaction_energy_eV": {"rev-vdW-DF2": -0.83, "r²SCAN+rVV10": -0.84, "optB88-vdW": -0.76, "RPBE": -0.67}}, {"step": "CO* + O* → CO2*", "times": "2", "rev-vdW-DF2": [0.68, 0.94, 2.1, 3.9, 5.1], "r²SCAN+rVV10": [0.67, 1.07, 0.8, 2.8, 4.1], "optB88-vdW": [0.71, 0.95, 2.0, 3.8, 5.0], "RPBE": [0.76, 0.96, 2.0, 3.7, 5.0], "bonds_at_the_saddle": "O–C 1.75 Å", "log10_prefactor": 12.1}, {"step": "CO2* → CO2(g)", "times": "2", "rev-vdW-DF2": [0.43, 0.43, 11.8, 12.6, 13.1], "r²SCAN+rVV10": [0.75, 0.75, 8.4, 9.8, 10.7], "optB88-vdW": [0.4, 0.4, 12.2, 12.9, 13.1], "RPBE": [-0.47, 0.0, 13.0, 13.1, 13.1], "log10_prefactor": 16.4}, {"step": "H* + O* → OH*", "times": "16", "rev-vdW-DF2": [-0.03, 0.83, 4.2, 5.7, 6.7], "r²SCAN+rVV10": [0.03, 0.97, 2.7, 4.4, 5.6], "optB88-vdW": [-0.06, 0.85, 3.9, 5.5, 6.5], "RPBE": [-0.17, 0.78, 4.7, 6.1, 7.1], "bonds_at_the_saddle": "O–H 1.44 Å", "log10_prefactor": 13.0}, {"step": "2 OH* → H2O* + O*", "times": "8", "rev-vdW-DF2": [0.34, 0.34, 9.6, 10.1, 10.4], "r²SCAN+rVV10": [0.41, 0.41, 8.8, 9.4, 9.9], "optB88-vdW": [0.37, 0.37, 9.5, 10.0, 10.3], "RPBE": [0.29, 0.29, 9.6, 10.1, 10.4], "bonds_at_the_saddle": "O–H 1.03 Å, H–O 1.56 Å", "log10_prefactor": 13.1}, {"step": "H2O* → H2O(g)", "times": "8", "rev-vdW-DF2": [0.52, 0.52, 9.7, 10.5, 11.0], "r²SCAN+rVV10": [0.65, 0.65, 8.3, 9.3, 10.0], "optB88-vdW": [0.53, 0.53, 9.6, 10.4, 10.9], "RPBE": [0.12, 0.12, 13.0, 13.1, 13.1], "log10_prefactor": 15.0}]}, {"dose": "O2", "sum": "CCHCCCHCHCC* + 67/4 O2(g) + 3 C* → 11 CO2(g) + 3/2 H2O(g) + 10 O*", "steps": [{"step": "CCHCCCHCHCC* → CCCHCHCC* + CHC*", "rev-vdW-DF2": [-0.42, 1.05, 2.8, 4.7, 6.0], "r²SCAN+rVV10": [-0.63, 1.02, 3.0, 4.9, 6.2], "optB88-vdW": [-0.35, 1.09, 2.3, 4.3, 5.7], "RPBE": [-0.27, 1.05, 2.8, 4.7, 6.0], "bonds_at_the_saddle": "C–C 1.93 Å", "log10_prefactor": 13.9}, {"step": "CCCHCHCC* → CCHCHCC* + C*", "rev-vdW-DF2": [-0.12, 1.32, 0.1, 2.5, 4.2], "r²SCAN+rVV10": [-0.11, 1.41, -0.8, 1.7, 3.5], "optB88-vdW": [-0.09, 1.33, 0.0, 2.4, 4.1], "RPBE": [-0.21, 1.23, 1.1, 3.3, 4.9], "bonds_at_the_saddle": "C–C 1.92 Å", "log10_prefactor": 14.1}, {"step": "O2(g) → O2*", "times": "67/4", "rev-vdW-DF2": [-1.94, 0.0, 5.2, 5.1, 5.1], "r²SCAN+rVV10": [-1.91, 0.0, 5.2, 5.1, 5.1], "optB88-vdW": [-1.97, 0.0, 5.2, 5.1, 5.1], "RPBE": [-1.27, 0.0, 5.2, 5.1, 5.1]}, {"step": "O2* → 2 O*, with no saddle by assumption", "times": "67/4", "note": "Many starts of O2* fell apart as they relaxed on the learned potential PET-MAD, so the simulation lets it split and rejoin with no saddle, beside any path that has one. DFT didn't test that.", "reaction_energy_eV": {"rev-vdW-DF2": -2.43, "r²SCAN+rVV10": -2.73, "optB88-vdW": -2.43, "RPBE": -2.09}}, {"step": "CCHCHCC* + O* → CCCHCHCO*", "rev-vdW-DF2": [-0.48, 0.68, 4.1, 5.3, 6.2], "r²SCAN+rVV10": [-0.54, 0.72, 3.7, 5.0, 6.0], "optB88-vdW": [-0.45, 0.68, 4.1, 5.3, 6.2], "RPBE": [-0.42, 0.78, 3.0, 4.4, 5.5], "bonds_at_the_saddle": "C–O 2.09 Å", "log10_prefactor": 11.3}, {"step": "CCCHCHCO* → CHCHCC* + CO*", "rev-vdW-DF2": [-0.46, 0.58, 8.0, 9.0, 9.8], "r²SCAN+rVV10": [-0.45, 0.66, 7.1, 8.4, 9.2], "optB88-vdW": [-0.5, 0.56, 8.1, 9.2, 9.9], "RPBE": [-0.72, 0.33, 10.6, 11.2, 11.7], "bonds_at_the_saddle": "C–C 1.75 Å", "log10_prefactor": 14.1}, {"step": "CHCHCC* + O* → CCCHCHO*", "rev-vdW-DF2": [0.15, 1.35, -2.2, 0.4, 2.1], "r²SCAN+rVV10": [0.25, 1.5, -3.7, -0.9, 1.1], "optB88-vdW": [0.12, 1.3, -1.5, 0.9, 2.6], "RPBE": [0.0, 1.3, -1.6, 0.8, 2.5], "bonds_at_the_saddle": "C–O 2.28 Å", "log10_prefactor": 12.3}, {"step": "CCCHCHO* → CCCHCO* + H*", "rev-vdW-DF2": [0.0, 0.64, 7.8, 8.8, 9.5], "r²SCAN+rVV10": [-0.02, 0.6, 8.2, 9.1, 9.8], "optB88-vdW": [0.06, 0.7, 7.1, 8.2, 9.0], "RPBE": [-0.05, 0.67, 7.5, 8.5, 9.3], "bonds_at_the_saddle": "C–H 1.55 Å", "log10_prefactor": 14.4}, {"step": "CCCHCO* → CHCC* + CO*", "rev-vdW-DF2": [-0.37, 0.5, 7.9, 8.8, 9.4], "r²SCAN+rVV10": [-0.46, 0.49, 8.0, 8.9, 9.5], "optB88-vdW": [-0.35, 0.53, 7.6, 8.5, 9.2], "RPBE": [-0.41, 0.49, 8.0, 8.9, 9.5], "bonds_at_the_saddle": "C–C 1.87 Å", "log10_prefactor": 13.2}, {"step": "CHCC* + O* → CCCHO*", "rev-vdW-DF2": [-0.5, 0.77, 3.8, 5.2, 6.3], "r²SCAN+rVV10": [-0.46, 0.92, 2.2, 4.0, 5.2], "optB88-vdW": [-0.54, 0.68, 4.7, 6.0, 7.0], "RPBE": [-0.6, 0.68, 4.7, 6.0, 7.0], "bonds_at_the_saddle": "C–O 2.13 Å", "log10_prefactor": 12.1}, {"step": "CCCHO* → CCCO* + H*", "rev-vdW-DF2": [0.11, 0.97, 5.5, 7.1, 8.2], "r²SCAN+rVV10": [0.14, 1.11, 4.1, 5.9, 7.2], "optB88-vdW": [0.1, 0.98, 5.4, 7.0, 8.1], "RPBE": [-0.15, 0.71, 8.3, 9.4, 10.2], "bonds_at_the_saddle": "C–H 1.41 Å", "log10_prefactor": 15.6}, {"step": "CCCO* → C2* + CO*", "rev-vdW-DF2": [-0.39, 0.63, 7.0, 8.1, 8.9], "r²SCAN+rVV10": [-0.52, 0.61, 7.2, 8.3, 9.1], "optB88-vdW": [-0.42, 0.6, 7.3, 8.3, 9.1], "RPBE": [-0.35, 0.63, 7.0, 8.1, 8.9], "bonds_at_the_saddle": "C–C 2.01 Å", "log10_prefactor": 13.6}, {"step": "CHC* + O* → C2* + OH*", "rev-vdW-DF2": [0.81, 1.2, 0.8, 2.8, 4.2], "r²SCAN+rVV10": [0.76, 1.28, -0.1, 2.1, 3.6], "optB88-vdW": [0.76, 1.23, 0.5, 2.5, 4.0], "RPBE": [0.73, 1.21, 0.7, 2.7, 4.2], "bonds_at_the_saddle": "C–H 1.35 Å, H–O 1.28 Å", "log10_prefactor": 13.4}, {"step": "C2* + O* → CCO*", "times": "2", "rev-vdW-DF2": [-1.03, 1.5, -3.6, -0.9, 1.0], "r²SCAN+rVV10": [-0.8, 1.73, -6.1, -2.9, -0.7], "optB88-vdW": [-1.02, 1.52, -3.9, -1.1, 0.8], "RPBE": [-1.4, 1.43, -2.9, -0.3, 1.6], "bonds_at_the_saddle": "C–O 1.90 Å", "log10_prefactor": 12.3}, {"step": "CCO* → CO* + C*", "times": "2", "rev-vdW-DF2": [-1.09, 0.42, 8.6, 9.3, 9.8], "r²SCAN+rVV10": [-1.26, 0.38, 9.1, 9.7, 10.1], "optB88-vdW": [-1.02, 0.51, 7.6, 8.5, 9.1], "RPBE": [-0.99, 0.48, 8.0, 8.8, 9.4], "bonds_at_the_saddle": "C–C 1.69 Å", "log10_prefactor": 13.0}, {"step": "2 OH* → H2O* + O*", "times": "3/2", "values": "as above"}, {"step": "H2O* → H2O(g)", "times": "3/2", "values": "as above"}, {"step": "C* + O* → CO*", "times": "6", "rev-vdW-DF2": [-0.24, 1.76, -6.1, -2.8, -0.5], "r²SCAN+rVV10": [-0.05, 1.95, -8.1, -4.5, -2.0], "optB88-vdW": [-0.37, 1.76, -6.1, -2.8, -0.5], "RPBE": [-0.64, 1.67, -5.1, -2.0, 0.2], "bonds_at_the_saddle": "C–O 1.87 Å", "log10_prefactor": 12.6}, {"step": "CO* + O* → CO2*", "times": "11", "values": "as above"}, {"step": "CO2* → CO2(g)", "times": "11", "values": "as above"}, {"step": "H* + O* → OH*", "times": "2", "values": "as above"}]}]}, "competing_reactions": {"fastest_steps_of_each_reactant_and_ligand": {"Rh(acac)(cod)*": [{"step": "Rh(acac)(cod)* → Rh(cyclo[CCH2CH2CHCHCH2CH2CH])(acac)* + H*", "rev-vdW-DF2": [-0.65, 0.1, 12.7, 12.8, 12.8], "r²SCAN+rVV10": [-0.77, 0.08, 13.0, 12.9, 12.9], "optB88-vdW": [-0.56, 0.17, 12.0, 12.2, 12.3], "RPBE": [-0.36, 0.21, 11.6, 11.8, 11.9], "bonds_at_the_saddle": "C–H 1.44 Å", "log10_prefactor": 13.6}, {"step": "Rh(acac)(cod)* → Rh(cyclo[CH2CH2CHCHCH2CHCHCH])(acac)* + H*", "rev-vdW-DF2": [-0.25, 0.5, 8.8, 9.5, 10.0], "r²SCAN+rVV10": [-0.38, 0.47, 9.1, 9.7, 10.2], "optB88-vdW": [-0.12, 0.6, 7.7, 8.6, 9.2], "RPBE": [0.14, 0.79, 5.8, 7.0, 7.9], "bonds_at_the_saddle": "C–H 1.50 Å", "log10_prefactor": 13.9}, {"step": "Rh(acac)(cod)* + O* → Rh(cyclo[CCH2CH2CHCHCH2CH2CH])(acac)* + OH*", "rev-vdW-DF2": [-0.68, 0.46, 8.5, 9.2, 9.6], "r²SCAN+rVV10": [-0.75, 0.54, 7.7, 8.5, 9.1], "optB88-vdW": [-0.62, 0.51, 8.0, 8.8, 9.3], "RPBE": [-0.53, 0.56, 7.4, 8.3, 8.9], "bonds_at_the_saddle": "C–H 1.35 Å, H–O 1.41 Å", "log10_prefactor": 13.2}, {"step": "Rh(acac)(cod)* → Rh(acac)(cod)(g)", "rev-vdW-DF2": [3.26, 3.26, -15.6, -9.4, -5.1], "r²SCAN+rVV10": [4.0, 4.0, -23.5, -15.9, -10.7], "optB88-vdW": [3.23, 3.23, -15.3, -9.2, -4.9], "RPBE": [-0.02, 0.0, 13.0, 13.1, 13.1], "log10_prefactor": 19.3}], "O2*": [{"step": "O2* → 2 O*", "rev-vdW-DF2": [-2.43, 0.05, 12.0, 12.1, 12.1], "r²SCAN+rVV10": [-2.73, 0.03, 12.1, 12.2, 12.2], "optB88-vdW": [-2.43, 0.04, 12.0, 12.1, 12.1], "RPBE": [-2.09, 0.08, 11.7, 11.8, 11.9], "bonds_at_the_saddle": "O–O 1.38 Å", "log10_prefactor": 12.5}, {"step": "O2* → O2(g)", "rev-vdW-DF2": [1.94, 1.94, -3.6, -0.2, 2.2], "r²SCAN+rVV10": [1.91, 1.91, -3.3, 0.1, 2.5], "optB88-vdW": [1.97, 1.97, -4.0, -0.4, 2.0], "RPBE": [1.27, 1.27, 3.4, 5.7, 7.2], "log10_prefactor": 16.9}], "acac*": [{"step": "acac* → CH3C(O)CHC(CH2)O* + H*", "rev-vdW-DF2": [-0.43, 0.29, 10.1, 10.4, 10.6], "r²SCAN+rVV10": [-0.61, 0.18, 11.2, 11.3, 11.4], "optB88-vdW": [-0.36, 0.39, 9.0, 9.5, 9.8], "RPBE": [-0.03, 0.65, 6.2, 7.2, 7.9], "bonds_at_the_saddle": "C–H 1.43 Å", "log10_prefactor": 12.9}, {"step": "acac* + O* → CH3C(O)CHC(CH2)O* + OH*", "rev-vdW-DF2": [-0.46, 0.86, 4.3, 5.6, 6.6], "r²SCAN+rVV10": [-0.58, 0.91, 3.8, 5.2, 6.2], "optB88-vdW": [-0.43, 0.87, 4.2, 5.6, 6.6], "RPBE": [-0.2, 0.94, 3.4, 4.9, 6.0], "bonds_at_the_saddle": "C–H 1.41 Å, H–O 1.20 Å", "log10_prefactor": 13.2}], "cod*": [{"step": "cod* → cyclo[CH2CH2CHCHCH2CHCHCH]* + H*", "rev-vdW-DF2": [-0.54, 0.13, 12.2, 12.3, 12.3], "r²SCAN+rVV10": [-0.64, 0.08, 12.7, 12.7, 12.7], "optB88-vdW": [-0.49, 0.21, 11.4, 11.6, 11.8], "RPBE": [-0.41, 0.23, 11.1, 11.4, 11.6], "bonds_at_the_saddle": "C–H 1.36 Å", "log10_prefactor": 13.4}, {"step": "cod* → cyclo[CCH2CH2CHCHCH2CH2CH]* + H*", "rev-vdW-DF2": [-0.37, 0.37, 10.5, 10.9, 11.1], "r²SCAN+rVV10": [-0.52, 0.25, 11.7, 11.9, 12.0], "optB88-vdW": [-0.24, 0.53, 8.7, 9.4, 9.9], "RPBE": [-0.18, 0.58, 8.2, 9.0, 9.5], "bonds_at_the_saddle": "C–H 1.48 Å", "log10_prefactor": 14.1}, {"step": "cod* + O* → cyclo[CCH2CH2CHCHCH2CH2CH]* + OH*", "rev-vdW-DF2": [-0.4, 0.88, 4.3, 5.7, 6.7], "r²SCAN+rVV10": [-0.5, 0.95, 3.5, 5.1, 6.2], "optB88-vdW": [-0.3, 0.93, 3.8, 5.3, 6.4], "RPBE": [-0.35, 0.92, 3.8, 5.3, 6.4], "bonds_at_the_saddle": "C–H 1.38 Å, H–O 1.25 Å", "log10_prefactor": 13.4}, {"step": "cod* → cod(g)", "rev-vdW-DF2": [2.36, 2.36, -7.3, -2.9, 0.2], "r²SCAN+rVV10": [2.82, 2.82, -12.2, -6.9, -3.2], "optB88-vdW": [2.28, 2.28, -6.4, -2.1, 0.9], "RPBE": [0.3, 0.3, 13.0, 13.1, 13.1], "log10_prefactor": 17.9}]}, "the_precursor_alone": {"about": "One dose and purge of the precursor on the clean face at 400 °C, in rev-vdW-DF2's simulation.", "gases_given_off_less_taken_up_per_nm2": {"H2(g)": 8.9, "CO(g)": 2.0, "Rh(acac)(cod)(g)": -1.0}, "left_on_each_nm2": {"C*": 6.4, "CCCHCHCC*": 0.74, "CCHCHCC*": 0.068}, "one_of_its_routes": "Rh(acac)(cod)(g) → Rh(s) + CCCHCHCC* + 2 CO(g) + 17/2 H2(g) + 5 C*", "steps": [{"step": "Rh(acac)(cod)(g) → Rh(acac)(cod)*", "values": "as above"}, {"step": "Rh(acac)(cod)* → Rh(cod)* + acac*", "rev-vdW-DF2": [-0.29, 0.53, 7.5, 8.6, 9.3], "r²SCAN+rVV10": [-0.17, 0.67, 6.0, 7.3, 8.2], "optB88-vdW": [-0.32, 0.43, 8.6, 9.5, 10.1], "RPBE": [-0.85, 0.0, 13.0, 13.1, 13.1], "bonds_at_the_saddle": "Rh–O 3.32 Å", "log10_prefactor": 13.2}, {"step": "Rh(cod)* → Rh(cyclo[CCH2CH2CHCHCH2CH2CH])* + H*", "values": "as above"}, {"step": "Rh(cyclo[CCH2CH2CHCHCH2CH2CH])* → Rh* + cyclo[CCH2CH2CHCHCH2CH2CH]*", "values": "as above"}, {"step": "cyclo[CCH2CH2CHCHCH2CH2CH]* → cyclo[CCH2CH2CHCHCH2CHCH]* + H*", "values": "as above"}, {"step": "cyclo[CCH2CH2CHCHCH2CHCH]* → cyclo[CCH2CH2CHCCH2CHCH]* + H*", "values": "as above"}, {"step": "cyclo[CCH2CH2CHCCH2CHCH]* → cyclo[CCH2CHCHCCH2CHCH]* + H*", "values": "as above"}, {"step": "cyclo[CCH2CHCHCCH2CHCH]* → cyclo[CCH2CHCHCCHCHCH]* + H*", "values": "as above"}, {"step": "cyclo[CCH2CHCHCCHCHCH]* → cyclo[CCHCHCHCCHCHCH]* + H*", "values": "as above"}, {"step": "cyclo[CCHCHCHCCHCHCH]* → CHCHCCHCHCHCCH*", "values": "as above"}, {"step": "acac* → CH3C(O)CHC(CH2)O* + H*", "values": "as above"}, {"step": "CH3C(O)CHC(CH2)O* → CH2C(O)CHC(CH2)O* + H*", "values": "as above"}, {"step": "CH2C(O)CHC(CH2)O* → CH2C(O)CHC(CH)O* + H*", "values": "as above"}, {"step": "CHCHCCHCHCHCCH* → CHCHCCHCHCHCC* + H*", "values": "as above"}, {"step": "CH2C(O)CHC(CH)O* → CH2C(O)CHC(C)O* + H*", "values": "as above"}, {"step": "CHCHCCHCHCHCC* → CHCCHCHCHCC* + CH*", "rev-vdW-DF2": [-0.53, 1.17, 2.0, 4.1, 5.5], "r²SCAN+rVV10": [-0.61, 1.2, 1.7, 3.8, 5.3], "optB88-vdW": [-0.42, 1.3, 0.6, 2.9, 4.5], "RPBE": [-0.49, 1.23, 1.3, 3.5, 5.0], "bonds_at_the_saddle": "C–C 1.65 Å", "log10_prefactor": 14.3}, {"step": "CH2C(O)CHC(C)O* → CH2C(O)CHCO* + C*", "values": "as above"}, {"step": "CHCCHCHCHCC* → CCCHCHCHCC* + H*", "rev-vdW-DF2": [0.28, 0.92, 4.7, 6.2, 7.3], "r²SCAN+rVV10": [0.18, 0.88, 5.1, 6.5, 7.6], "optB88-vdW": [0.33, 0.98, 4.1, 5.7, 6.8], "RPBE": [0.34, 0.98, 4.1, 5.7, 6.9], "bonds_at_the_saddle": "C–H 1.58 Å", "log10_prefactor": 14.3}, {"step": "CCCHCHCHCC* → CCHCHCHCC* + C*", "rev-vdW-DF2": [-0.51, 1.48, -1.5, 1.2, 3.1], "r²SCAN+rVV10": [-0.55, 1.61, -2.9, 0.0, 2.1], "optB88-vdW": [-0.46, 1.43, -1.0, 1.6, 3.5], "RPBE": [-0.69, 1.08, 2.7, 4.7, 6.1], "bonds_at_the_saddle": "C–C 1.91 Å", "log10_prefactor": 14.2}, {"step": "CH2C(O)CHCO* → CHC(O)CHCO* + H*", "values": "as above"}, {"step": "CHC(O)CHCO* → CC(O)CHCO* + H*", "values": "as above"}, {"step": "CC(O)CHCO* → OCCHCO* + C*", "values": "as above"}, {"step": "CCHCHCHCC* → CCCHCHCC* + H*", "rev-vdW-DF2": [-0.16, 0.51, 8.7, 9.4, 9.9], "r²SCAN+rVV10": [-0.34, 0.38, 10.0, 10.5, 10.9], "optB88-vdW": [-0.03, 0.66, 7.1, 8.1, 8.8], "RPBE": [0.14, 0.81, 5.5, 6.7, 7.6], "bonds_at_the_saddle": "C–H 1.55 Å", "log10_prefactor": 13.9}, {"step": "OCCHCO* → CHCO* + CO*", "values": "as above"}, {"step": "CHCO* → CO* + CH*", "values": "as above"}, {"step": "CO* → CO(g)", "times": "2", "rev-vdW-DF2": [2.12, 2.12, -6.1, -2.3, 0.3], "r²SCAN+rVV10": [2.33, 2.33, -8.4, -4.2, -1.3], "optB88-vdW": [2.06, 2.06, -5.5, -1.8, 0.7], "RPBE": [1.66, 1.66, -1.3, 1.7, 3.7], "log10_prefactor": 16.3}, {"step": "CH* → C* + H*", "times": "2", "values": "as above"}, {"step": "2 H* → H2*, with no saddle by assumption", "times": "17/2", "note": "Many starts of H2* fell apart as they relaxed on the learned potential PET-MAD, so the simulation lets it split and rejoin with no saddle, beside any path that has one. DFT didn't test that.", "reaction_energy_eV": {"rev-vdW-DF2": 0.99, "r²SCAN+rVV10": 1.2, "optB88-vdW": 0.89, "RPBE": 0.8}}, {"step": "H2* → H2(g)", "times": "17/2", "rev-vdW-DF2": [0.05, 0.05, 11.3, 11.2, 11.2], "r²SCAN+rVV10": [0.08, 0.08, 11.0, 11.0, 11.0], "optB88-vdW": [0.07, 0.07, 11.1, 11.1, 11.1], "RPBE": [-0.05, 0.0, 12.4, 12.1, 11.9], "log10_prefactor": 11.7}, {"step": "Rh* → Rh(s)", "values": "as above"}]}, "by_thermodynamics": {"about": "Each reactant's most favourable overall reaction by itself or with the film, whatever its rate, among the calculated solids and this network's gases, by rev-vdW-DF2's free energy at 300 °C.", "Rh(acac)(cod)": {"reaction": "Rh(acac)(cod)(g) → Rh(s) + 29/4 C(s) + CO2(g) + 19/4 CH4(g)", "electronic energy, and free energy at 200, 300 and 400 °C with each gas at 1 bar, in eV": {"rev-vdW-DF2": [-4.42, -7.87, -8.51, -9.13], "r²SCAN+rVV10": [-4.42, -7.87, -8.51, -9.14], "optB88-vdW": [-4.48, -7.93, -8.57, -9.19], "RPBE": [-4.36, -7.81, -8.45, -9.07]}, "agreement": "The functionals agree on the sign at 300 °C, where they differ by up to 0.12 eV, or 1% of its mean size."}, "O2": {"reaction": "Rh(s) + O2(g) → RhO2(s)", "electronic energy, and free energy at 200, 300 and 400 °C with each gas at 1 bar, in eV": {"rev-vdW-DF2": [-2.83, -1.84, -1.65, -1.45], "r²SCAN+rVV10": [-3.03, -2.04, -1.85, -1.66], "optB88-vdW": [-3.05, -2.07, -1.87, -1.68], "RPBE": [-1.83, -0.85, -0.65, -0.46]}, "agreement": "The functionals agree on the sign at 300 °C, where they differ by up to 1.22 eV, or 81% of its mean size."}}, "decomposition_in_the_gas": {"method": "Single points in Gaussian bases in our DFT code, on PBE0-D3(BJ) structures, for the single steps that a search with the learned potential OrbMol-v2 found likeliest. Saddles have transition-state theory's rates, and bonds that break without one a ceiling, from rejoining at every collision. The rates are for 10 Pa of the vapour in 100 Pa of N2, and are forward ones alone, so less is lost where the products rejoin. Surfaces, chains and routes of several steps aren't counted, and can be far faster. Against 5 measured rates of silanes' and aluminium alkyls' eliminations at high pressure, the rates were off by a mean factor of 18.1 in ωB97M-V, 19.8 in PBE0-D3(BJ) and 86.0 in r²SCAN-D4. As free-energy barriers, in ωB97M-V, 8 differences between them of over 0.2 eV (0.68 on average) were 29% off, and 100% had the right sign. So ωB97M-V missed our pass mark (tenfold, with differences under 50% off and 85% right in sign). No transition metal's rate was checked, nor the slowing at low pressure. These rates aren't in the simulation.", "Rh(acac)(cod)": {"fastest_at_400_°C": "Rh(acac)(cod) → Rh(CH3)(cod) + CH3C(O)CHCO", "doubts": ["A cyclic diene can pass its hydrogens to the metal and on to another ligand, or lose them as H2, in several steps, which the total lacks."], "log10 of a ceiling on the calculated channels' forward rate per second at 200, 300 and 400 °C": {"ωB97M-V": [-12.1, -6.2, -2.0], "PBE0-D3(BJ)": [-12.2, -6.2, -2.1], "r²SCAN-D4": [-12.0, -6.1, -1.9], "ωB97M(2)": [-13.1, -7.0, -2.7], "CCSD(T)": [-12.6, -6.6, -2.4]}}, "O2": {"fastest_at_400_°C": "O2 → 2 O", "log10 of a ceiling on the calculated channels' forward rate per second at 200, 300 and 400 °C": {"ωB97M-V": [-48.3, -38.7, -32.0], "PBE0-D3(BJ)": [-49.1, -39.4, -32.5], "r²SCAN-D4": [-51.4, -41.2, -34.1], "ωB97M(2)": [-47.9, -38.4, -31.7], "CCSD(T)": [-45.8, -36.6, -30.2]}}}}, "simulated_growth": {"about": "Simulated every 25 °C. Growth is the metal's atoms a nm² in the last cycle, and counts from 0.15. It's unlimited, as in chemical vapour deposition, if it's over 30 or if a dose of the precursor by itself still deposits over a quarter as much after 200 to 1,900 s of it, on the shared steps, which lack any traps or routes that this cycle's add. That deposit may then still be changing, by tenfold or more. What one reactant deposits otherwise is named at about that share, and etching is a net loss of the metal. Such rates assume an endless supply of gas. Self-limited growth needn't be saturated, since the cycle may clear the residues that stop a reactant by itself. A window is where growth is self-limited, the metal's share of the deposit is within 9 at.% of the film's, the precursor doesn't go on depositing with its residues, and no foreign solid is named. One is named only if it's favoured at the end of every dose (in unlimited growth, of the precursor's), among the elements and the incomplete set of compounds, nearly all binary, that were calculated. The face also has to hold over one atom a nm² of each of its foreign elements, even if only in whole ligands, so a solid may be favoured within a window too. Of several, the one that gains most for each of its atoms is named, though another may be more stable. Where the cycles swing, and no solid passes that test in all of them, one that passes it in over half of them is named. All four functionals put every checked deposition from a halide, a carbonyl or RuO4 too far uphill, by about half of its enthalpy's mean size, so a lack of growth, or etching, may be false even where they agree.", "doubt": "The precursor's carbon has no sink in the model's main runs, so any that stays shuts the face, and limits the growth by assumption. A lack of deposition by the precursor alone, or a window's upper end, is therefore no sign that it's stable. In the other limit, if its carbon can also become graphite with no barrier, which may be too easy, the precursor alone first goes on depositing at 275 °C in rev-vdW-DF2. Only bare C atoms and chains become graphite, so any other fragments can jam the face, and delay that by over 100 K. RhO2 leaves as fast as its vapour pressure in the model allows at 350 to 425 °C in RPBE. That rate is an upper bound, and the pressure can be several powers of ten off, so any etching, onset or end of growth there is unsure. Up to 400 °C the film is etched as RhO2 in only some functionals (375 to 400 °C in RPBE), so that may be their error. At 375 °C that gas's vapour pressure is about 1e-17 Pa in rev-vdW-DF2, 1e-23 Pa in r²SCAN+rVV10, 1e-18 Pa in optB88-vdW and 1e-5 Pa in RPBE. Near or below the simulated amounts of O*, DFT's layers rebuild the face or react, so their saturation is unsure, and a real face may go on reacting.", "rev-vdW-DF2": {"outcomes": {"50 to 125 °C": "no growth of Rh, with solid RhO2 favoured", "150 to 650 °C": "self-limited growth"}, "°C": [100, 150, 200, 250, 300, 350, 400], "Rh in a cycle": [0, 0.45, 1.3, 1.2, 1.1, 1.1, 1.1], "Rh from the precursor alone, with no sink for its carbon": [0, 0, 0, 0, 0, 0, 0], "Rh from the precursor alone, if its residues can form solids, and its carbon graphite, with no barrier": [0, 0.0052, 0, 0.043, 2.4, 7.3, 62], "C left in broken ligands by its first dose": [18, 17, 14, 14, 13, 12, 11], "at_125_°C_where_the_cycles_give_no_growth": {"left_on_each_nm2": {"O*": 10, "CCCHCHCC*": 2.2, "RhO(cod)*": 0.66}, "most_limiting_step": "The face is still slowly filling with O, of which the doses remove less than they bring."}}, "r²SCAN+rVV10": {"outcomes": {"50 to 125 °C": "no growth of Rh, with solid RhO2 favoured", "150 °C": "no growth of Rh, with solid Rh2O3 favoured", "175 to 650 °C": "self-limited growth"}, "°C": [100, 150, 200, 250, 300, 350, 400], "Rh in a cycle": [0, 0, 1.4, 1.5, 1.4, 1.3, 1.2], "Rh from the precursor alone, with no sink for its carbon": [0, 0, 0, 0, 0, 0, 0], "Rh from the precursor alone, if its residues can form solids, and its carbon graphite, with no barrier": [0, 0, 0, 0, 0.099, 2.2, 7.6], "C left in broken ligands by its first dose": [18, 20, 19, 16, 16, 15, 14], "at_150_°C_where_the_cycles_give_no_growth": {"left_on_each_nm2": {"O*": 11, "CCCHCHCC*": 2.2, "RhO(cod)*": 0.67}, "most_limiting_step": "Rh(cod)* → Rh(cyclo[CCH2CH2CHCHCH2CH2CH])* + H*, in the dose and purge of Rh(acac)(cod). Its barrier on the bare face is 0.24 eV. Made ten times faster both ways, it raises the growth a few cycles later from 0.00025 to 0.0016, the most of 50 tried that pile up no residue. Over the last 20 of 200 more cycles the mean growth is 0.0012 with that haste, and 0.00024 without."}}, "optB88-vdW": {"outcomes": {"50 to 125 °C": "no growth of Rh, with solid RhO2 favoured", "150 to 650 °C": "self-limited growth"}, "°C": [100, 150, 200, 250, 300, 350, 400], "Rh in a cycle": [0, 0.29, 1.5, 1.5, 1.4, 1.4, 1.2], "Rh from the precursor alone, with no sink for its carbon": [0, 0, 0, 0, 0, 0, 0], "Rh from the precursor alone, if its residues can form solids, and its carbon graphite, with no barrier": [0.0051, 0.0061, 0, 0, 2.8, 6.3, 43], "C left in broken ligands by its first dose": [19, 21, 16, 16, 16, 15, 15], "at_125_°C_where_the_cycles_give_no_growth": {"left_on_each_nm2": {"O*": 10, "CCCHCHCC*": 1.8, "RhO(cod)*": 0.94}, "most_limiting_step": "The face is still slowly filling with O, of which the doses remove less than they bring."}}, "RPBE": {"outcomes": {"50 to 100 °C": "no growth of Rh, with solid RhO2 favoured", "125 to 350 °C": "no growth of Rh", "375 to 650 °C": "etching"}, "°C": [100, 150, 200, 250, 300, 350, 400], "Rh in a cycle": [0, 0, 0.019, 0.024, 0.023, -0.039, -2.2], "Rh from the precursor alone, with no sink for its carbon": [0, 0, 0, 0, 0, 0, 0], "Rh from the precursor alone, if its residues can form solids, and its carbon graphite, with no barrier": [0, 0, 0, 0, 0, 0, 0], "C left in broken ligands by its first dose": [0.38, 0.33, 0.29, 0.26, 0.26, 0.27, 0.28], "at_350_°C_where_the_cycles_give_no_growth": {"left_on_each_nm2": {"O*": 7.8}}}, "rev-vdW-DF2, if every adsorbate crowds every other": {"50 to 75 °C": "no growth of Rh, with solid RhO2 favoured", "100 to 175 °C": "no growth of Rh, with solid C favoured", "200 °C": "no growth of Rh, with solid RhO2 favoured", "225 °C": "no growth of Rh, with solid C favoured", "250 °C": "no growth of Rh, with solid RhO2 favoured", "275 °C": "self-limited growth, with solid C favoured", "300 to 375 °C": "self-limited growth", "400 to 475 °C": "no growth of Rh", "500 to 650 °C": "self-limited growth"}}, "one_simulated_cycle": {"about": "Cycle 3 of rev-vdW-DF2's simulation at 275 °C, on each nm². Only the largest amounts are given.", "doses": [{"dose": "Rh(acac)(cod)", "gases_given_off_less_taken_up": {"H2O(g)": 7.6, "CO2(g)": 2.2, "H2(g)": 1.9, "Rh(acac)(cod)(g)": -1.2, "CO(g)": 0.26}, "left_after_its_purge": {"C*": 4.3, "CCHCCCHCHCC*": 0.7, "CHC*": 0.32, "CCCHCHCC*": 0.23, "CCHCHC*": 0.16, "CHCHCC*": 0.086}}, {"dose": "O2", "gases_given_off_less_taken_up": {"O2(g)": -19, "CO2(g)": 13, "H2O(g)": 1.7}, "left_after_its_purge": {"O*": 10}}]}, "simulated_window_up_to_400_°C": {"rev-vdW-DF2": "150 to 400 °C", "r²SCAN+rVV10": "175 to 400 °C", "optB88-vdW": "150 to 400 °C", "RPBE": "none", "agreement": "The functionals disagree on whether there is one.", "rev-vdW-DF2, if every adsorbate crowds every other": "300 to 375 °C", "rev-vdW-DF2, if the steps whose tops weren't found have no barrier": "150 to 400 °C", "what the precursor's own deposition leaves of each window if its carbon can also become graphite with no barrier": {"rev-vdW-DF2": "150 to 250 °C", "r²SCAN+rVV10": "175 to 300 °C", "optB88-vdW": "150 to 250 °C"}, "caveat": "Within rev-vdW-DF2's window, a long dose of the precursor by itself favours solid C. It might go on decomposing on that solid, which the model can't show, so a real window may end far lower.", "solids_within_a_cycle": "At 275 °C rev-vdW-DF2 favours solid C after Rh(acac)(cod), by 0.50 eV an atom; and RhO2 after O2, by 0.46 eV an atom. The model keeps such atoms on top, for another dose to remove, so a real film may be less pure, or that solid."}}